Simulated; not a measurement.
{"formula": "Zn2HfO4", "space_group": "C2/m", "property": "elastic stiffness", "method": {"name": "r²SCAN, from the stresses under strains of about 1% with the atoms relaxed, at 0 K", "program": "dft", "known_error": "In our tests of r²SCAN on semiconductors and insulators without moments, the bulk modulus was typically 6% from the measured one (167 crystals), and the shear modulus 4%, mostly too high (57)."}, "notes": ["The constants are the independent ones, in Voigt's notation, with x along a and y in the plane of a and b.", "The first three moduli are a polycrystal's, as Hill's means of Reuss's and Voigt's bounds, and they give the sound speeds and the Debye temperature. The hydrostatic bulk modulus is a single crystal's, in the limit of zero pressure. The minimum conductivity is Cahill's estimate of what vibrations alone would carry in the same solid fully disordered, at high temperature, and isn't the crystal's.", "An elastically stable crystal can still have unstable vibrations.", "The values leave out spin–orbit coupling.", "The remaining notes are on the crystal's structure and ground state.", "The gap in r²SCAN is typically 20 to 30% too narrow, by our tests."], "caution": "Some of these results are doubtful; see the notes after them.", "values": {"bulk_modulus_GPa": 111, "shear_modulus_GPa": 48.6, "young_modulus_GPa": 127, "poisson_ratio": 0.31, "elastically_stable": true, "elastic_constants_GPa": {"C11": 149, "C12": 75.8, "C13": 119, "C22": 296, "C23": 111, "C33": 201, "C44": 65.0, "C55": 67.1, "C66": 38.7, "C15": -62.5, "C25": -37.8, "C35": -46.7, "C46": 9.6}, "density_g_per_cm3": 6.96, "hydrostatic_bulk_modulus_GPa": 81.7, "bulk_modulus_bounds_GPa": [81.7, 140], "shear_modulus_bounds_GPa": [40.4, 56.9], "universal_anisotropy_index": 2.8, "bulk_over_shear_modulus": 2.28, "young_moduli_along_x_y_z_GPa": [57.2, 232, 96.0], "linear_compressibilities_along_x_y_z_per_TPa": [9.58, 2.03, 0.63], "longitudinal_sound_speed_km_per_s": 5.02, "transverse_sound_speed_km_per_s": 2.64, "mean_sound_speed_km_per_s": 2.96, "debye_temperature_K": 377, "minimum_lattice_thermal_conductivity_W_per_m_K": 1.1}, "structure": {"cell": {"a": 11.036, "b": 3.248, "c": 5.208, "beta": 107.43}, "sites": [["Zn", "4i", 0.3345, 0, 0.4068], ["Hf", "2a", 0, 0, 0], ["O", "4i", 0.1448, 0, 0.3671], ["O", "4i", 0.4151, 0, 0.1344]], "relaxed_in": "r²SCAN", "starting_structure": "a calculated one from the Alexandria database"}, "ground_state": {"method": "r²SCAN", "program": "dft", "energy_above_hull_meV_per_atom": 68, "magnetic_order": "none"}, "notes_on_the_results": {"notes": ["The crystal is so anisotropic that its polycrystal's moduli are only a rough guide."]}, "run_times": {"this_property": ["r²SCAN relaxation in a fixed cell for the elastic constants, 9 runs (7 atoms, 225 k-points): from 7 s (2 steps) to 79 s (5 steps) on 4 vCPUs, summing to 5.0 min."]}}